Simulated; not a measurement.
{"formula": "DyPd2Ge", "space_group": "Pnma", "property": "plasma frequency and Fermi velocity", "method": {"name": "r²SCAN", "program": "Our DFT code and BoltzTraP2 26.3.1", "known_error": "In our tests on 28 metals, its plasma frequencies missed the measured ones by 13% in the median and were mostly too high, most of all in the magnets Fe and FeSn, at 1.7 and 2.6 times the measured."}, "notes": ["BoltzTraP2 interpolated the bands from 880 irreducible k-points. The sums over the Fermi surface are at 300 K, without spin–orbit coupling. The plasma frequency is Drude's, unscreened. All electrons are taken to have one mean free path λ, which isn't calculated. Correlations that make electrons heavier are left out.", "The remaining notes are on the crystal's structure and ground state.", "Dy is calculated as trivalent, with its 4f electrons held in the core, so their moment and levels are left out. Its PAW file is pslibrary's, regenerated with an added f projector that was set by agreement with VASP."], "structure": {"cell": {"a": 7.355, "b": 7.065, "c": 5.572}, "sites": [["Dy", "4c", 0.0286, 0.25, 0.1468], ["Pd", "8d", 0.182, 0.0514, 0.5865], ["Ge", "4c", 0.3794, 0.25, 0.8546]], "relaxed_in": "r²SCAN", "starting_structure": "a calculated one from the Materials Project"}, "values": {"plasma_frequency_eV": 2.34, "rms_fermi_velocity_1e5_m_per_s": 3.49, "resistivity_times_mean_free_path_1e-16_ohm_m2": 34.1, "lowest_plasma_frequency_eV": 1.92, "highest_plasma_frequency_eV": 2.75, "resistivity_times_mean_free_path_along_best_axis_1e-16_ohm_m2": 25.2, "resistivity_times_mean_free_path_along_worst_axis_1e-16_ohm_m2": 49.2}, "ground_state": {"method": "r²SCAN", "program": "our DFT code", "energy_above_hull_meV_per_atom": 0, "magnetic_order_without_4f_moments": "none"}, "notes_on_the_results": {"notes": ["The plasma frequency is 2.75 eV along b, 2.26 along a and 1.92 along c, with a root mean square of 2.34. On their own k-mesh, these sums have 0.31 states per eV and atom at the Fermi level.", "The resistivity times λ is 25.2 × 10⁻¹⁶ Ω m² along b, 35.6 along a and 49.2 along c, with a harmonic mean of 34.1."]}, "run_times": {"this_property": ["Our DFT code, r²SCAN single point with band energies, 8 runs (16 atoms, 160 k-points): from 15 s (bands at 60 k-points) to 60 s (bands at 440 k-points) on 16 vCPUs (AMD EPYC), summing to 4.5 min.", "BoltzTraP2, band interpolation and Boltzmann transport, 4 runs (16 atoms): from 3 s (6 bands, 60 irreducible k-points) to 5 s (8 bands, 880 irreducible k-points) on 4 vCPUs (Intel Xeon), summing to 15 s.", "Together these used 73 vCPU-minutes."]}}